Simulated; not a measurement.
{"formula": "KOsCl6", "space_group": "R-3", "property": "magnetocrystalline anisotropy and orbital moments", "method": {"name": "r²SCAN with spin–orbit coupling, in the projected form, by second variation", "program": "dft", "known_error": "On insulators with first-row d³ or high-spin d⁵ ions in our tests, it missed the measured anisotropy by up to 0.35 meV per magnetic atom. On eight of those in the DFT code, second variation missed by up to 0.13 meV, which was half of that crystal's measured value, and gave the wrong sign for one with a tiny anisotropy. r²SCAN has no unique form for spins that can tilt. On 60 random magnets with small cells, in the DFT code but with older PAW data and coarser k-meshes, the spin–orbit part in its multicollinear form, which we trust less, differed from the projected form's by a median of 21%, and had the other sign for 6. In the projected form, second variation came within 10% of self-consistent runs for 56 of the 58 of those that had both."}, "notes": ["In the calculated order, spins are opposed in all of the Os–Os pairs at 5.96 Å and in none at 7.61 Å. The real crystal's pattern can be another.", "With so heavy an element, second variation can be a third off a self-consistent result.", "With 4d and 5d ions we have set three insulators against measurements, whose sizes are uncertain by a factor of two or three. For SrRu₂O₆ and NaOsO₃ r²SCAN gave the measured easy axis, but a smaller size, by up to about five times, or fifteen with canting left out. For (NH₄)₂ReF₆, with rubidium standing in for its ammonium, it gave about twice the size that a powder's susceptibility suggests, and the other sign.", "The anisotropy is for 0 K, and includes the dipolar energy. We haven't tested the orbital moments against measurements.", "The remaining notes are on the crystal's structure and ground state.", "Without a U, the gap in r²SCAN+rVV10 of a compound with moments on an open d shell can be several times too narrow.", "With spin–orbit coupling a gap in r²SCAN+rVV10 is usually too narrow, so it needn't be nearer the real one than the gap without.", "The magnetic orders were compared without spin–orbit coupling, which is strong on Os, and can change which is lowest.", "r²SCAN+rVV10 can choose the wrong magnetic order, or give one to a crystal that really has none."], "caution": "The crystal's structure or ground state is in some doubt; see the notes after the results.", "structure": {"cell": {"a": 9.184, "c": 8.189}, "sites": [["K", "3a", 0, 0, 0], ["Os", "3b", 0, 0, 0.5], ["Cl", "18f", 0.0539, 0.2253, 0.6643]], "relaxed_in": "r²SCAN+rVV10", "starting_structure": "a calculated one, made by putting other elements into a structure from the Materials Project or the Crystallography Open Database and relaxing it with the learned potential PET-OMat"}, "values": {"anisotropy_constant_MJ_per_m3": 1.89, "anisotropy_energy_meV_per_magnetic_atom": 2.4, "easy_axis": "c", "direction_is_clear_of_the_known_error": true, "orbital_moments_μB": {"spins along c": {"Os": -0.019, "Cl": 0.015}, "spins along a": {"Os": -0.021, "Cl": 0.013}}}, "ground_state": {"method": "r²SCAN+rVV10", "program": "dft", "energy_above_hull_meV_per_atom": 10, "magnetic_order": "antiferromagnetic"}, "notes_on_the_results": {"notes": ["Spin–orbit coupling is added to the collinear state by second variation. In r²SCAN the spin moments within atomic spheres are Os ±1.59, Cl ±0.09 μB. Without spin–orbit coupling, and on a rough k-mesh, the gap is about 1.3 eV.", "The easy axis is c. Spins at right angles to it, along a, cost 2.35 meV per magnetic atom more, so K = 1.89 MJ/m³, to within about 0.02 from the k-points and their smearing.", "In meV per magnetic atom, the energy along a less that along c is made of +2.35 from spin–orbit coupling in second variation and +0.00 from the dipolar fields between the atoms (without a sample's shape). Half the change in each element's spin–orbit energy is K −0.01, Os +2.73, Cl +0.12. That splits what two elements cause together equally between them, and would add up to the first part if second order were exact.", "Orbital moments are means over a site's atoms, projected on orthogonalised (Löwdin) atomic orbitals, in second variation, and positive where parallel to the atom's spin.", "The dipolar part is summed over the spin density of the run without spin–orbit coupling. It leaves out each atom's field on itself, taking an atom to be all the points that lie nearest to it.", "In its projected form, r²SCAN sees the spin density only along the direction that is being tested, so a tilt of the spins away from that direction has no exchange field.", "The finest k-mesh has 216 points, with a smearing of 0.05 eV. The directions are compared by their free energies at that smearing. The PAW data and the cutoff, of 594 eV, are the defaults of the DFT code.", "The remaining notes are on the crystal's structure and ground state.", "The crystal's strongest bonds, judged by their lengths, formed chains before its relaxation, and now form a three-dimensional network.", "The crystal lies 10 meV per atom above another structure of this formula, one from our own calculations in space group C2/c."]}, "run_times": {"this_property": ["r²SCAN single point (16 atoms, 3×3×3 k-mesh, spin-polarised): 18 s on 4 vCPUs (Intel Xeon).", "NumPy and SciPy, dipolar sum over the spin density: 14 s on 4 vCPUs (Intel Xeon).", "r²SCAN single point with force-theorem magnetic anisotropy, continued from the converged state (16 atoms, 3×3×3 k-mesh, 6×6×6 k-mesh for the non-self-consistent bands, spin-polarised): 99 s on 4 vCPUs (Intel Xeon).", "Together these used 8.7 vCPU-minutes."]}}